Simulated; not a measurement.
{"material": "amorphous Si₀.₉Ga₀.₁O₁.₄₂N₀.₃₅ on Si", "family": "amorphous insulators on silicon, germanium and other cubic channels", "design": {"channel": "Si", "host": "Si", "guest": "Ga", "share": 0.1, "nitrogen": 0.2}, "what": "one periodic stack of amorphous Si₀.₉Ga₀.₁O₁.₄₂N₀.₃₅ and Si(001), with two interfaces", "formula": "Ga5N21O82Si133", "method": "A stack is periodic, with two abrupt interfaces on Si(001), and has no native oxide, interlayer, hydrogen or fixed charge. The insulator has just enough extra anions to take the electrons of the faces' cut bonds. The insulator was melted and quenched between the faces by the learned potential PET-MAD, with every mass set to 25 u, under restraints that keep the channel whole, its back bonds free of anions, the anions apart and the film unpolarised. Then r²SCAN relaxed it for up to about eight steps at one k-point, with the channel's inner planes held, and lined up the two sides by the potentials at their atoms. The insulator's edges are medians over 5 cells of the glass alone, which PET-MAD quenched and r²SCAN relaxed. They are from PBE0 with 1/ε∞ of exact exchange, in one snapshot of PET-MAD's zero-point and 300 K vibrations. The channel's edges are HSE06's at r²SCAN's lattice, with the valence edge raised as spin–orbit coupling raises r²SCAN's. The code is our DFT code, but for the channel's lattice and spin–orbit shift and the glass's ε∞, which are VASP's.", "check_against_measurements": {"summary": "This method failed its check, against internal photoemission from one group on 12 channels and photoemission from seven groups on silicon. Between channels, a change in the insulator's conduction edge over the channel's valence edge was 0.68 eV off (root mean square), where 0.5 was allowed and predicting no change gives 0.70. A change of insulator was 0.69 eV off for electrons, against 0.64, and 0.87 for holes, against 0.92. Without silica, both were about twice as far off as predicting no change. Against internal photoemission, the conduction edges of insulators other than silica lay 0.5 eV too low on silicon, on average, and 0.5 eV too high on germanium. Barriers for holes were 0.7 eV too high on average, and Al₂O₃'s and HfO₂'s on silicon 0.9 to 2.3 eV too high. Nine of the alloy channels weren't compared, SiGe among them. The channel's gap, which the barrier for electrons subtracts, is unchecked, as are the density, the permittivity and the bonds.", "properties": {}}, "caveats": ["The potential feels no long-range field, and it sets where the ions near the interface end up, and so the interface's dipole. Melting eight pairs again in r²SCAN moved their mean barriers by up to 0.7 eV, and the standard errors leave that out.", "A stack has a gap if r²SCAN gives it over 0.3 eV at its one k-point. The others are averaged in, and the mean is unsound if they are the majority.", "By our own rule, a cell is partly crystallised if its cations' strongest Bragg peak is over half a perfect crystal's. Glassy ones have 0.15 to 0.4 of it, and some lie between.", "The hybrid's gaps of these glasses can miss those of real films by about 2 eV either way. Silica's is 9.9 eV against a measured 8.9 (Afanas'ev and Stesmans, 2000)."], "against_photoemission": "This very pair wasn't compared. In the check's SiO₂ on Si, the insulator's conduction edge over the channel's valence edge is 0.11 eV below the median of 3 series of measurements (whose values span 0.2 eV), and the barrier for holes is 1.13 eV above the median of 5 series of measurements (whose values span 0.5 eV). Nitrogen moves the valence edge, and this design may miss by another amount.", "this_stack": {"electron_barrier_ev": 3.532, "hole_barrier_ev": 2.735, "r2scan_gap_at_one_k_point_ev": 0.034}, "mean_of_all_stacks": {"electron_barrier_ev": 2.432, "hole_barrier_ev": 3.837, "percent_with_a_gap": 60.0}, "partly_crystallised": false, "strongest_bragg_peak_of_the_cations": 0.286, "mean_atom_of_the_channel_faces": {"bonds_to_insulator_anions": 2.0, "bonds_to_insulator_cations": 0.062, "bonds_along_the_face": 0.0, "share_with_under_four_bonds": 0.0}, "largest_force_left_ev_angstrom": 0.13, "quench_ps": 13.8, "structure_from_learned_potential": {"lattice_angstrom": [[10.88, 0.0, 0.0], [0.0, 10.88, 0.0], [0.0, 0.0, 33.559]], "sites_fractional": [["Si", 0.9417, 0.9433, 0.4147], ["Si", 0.2668, 0.2629, 0.4031], ["Si", 0.0015, 0.5083, 0.4013], ["Si", 0.2942, 0.7968, 0.4161], ["Si", 0.5068, 0.9995, 0.4011], ["Si", 0.701, 0.2125, 0.4131], ["Si", 0.5311, 0.541, 0.402], ["Si", 0.741, 0.748, 0.3942], ["Si", 0.1342, 0.3833, 0.3637], ["Si", 0.374, 0.1233, 0.3631], ["Si", 0.1209, 0.8733, 0.3748], ["Si", 0.3727, 0.6399, 0.3676], ["Si", 0.6201, 0.3685, 0.3675], ["Si", 0.8641, 0.1159, 0.3728], ["Si", 0.6245, 0.8826, 0.3571], ["Si", 0.8743, 0.6218, 0.3589], ["Si", 0.9981, 0.2466, 0.3285], ["Si", 0.2415, 0.9951, 0.3268], ["Si", 0.0067, 0.7539, 0.3255], ["Si", 0.2557, 0.5085, 0.3244], ["Si", 0.4975, 0.2517, 0.3239], ["Si", 0.7558, 0.0085, 0.3229], ["Si", 0.497, 0.7501, 0.3227], ["Si", 0.7463, 0.4902, 0.3237], ["Si", 0.125, 0.125, 0.2837], ["Si", 0.375, 0.375, 0.2837], ["Si", 0.125, 0.625, 0.2837], ["Si", 0.375, 0.875, 0.2837], ["Si", 0.625, 0.125, 0.2837], ["Si", 0.875, 0.375, 0.2837], ["Si", 0.625, 0.625, 0.2837], ["Si", 0.875, 0.875, 0.2837], ["Si", 0.0, 0.0, 0.2431], ["Si", 0.25, 0.25, 0.2431], ["Si", 0.0, 0.5, 0.2431], ["Si", 0.25, 0.75, 0.2431], ["Si", 0.5, 0.0, 0.2431], ["Si", 0.75, 0.25, 0.2431], ["Si", 0.5, 0.5, 0.2431], ["Si", 0.75, 0.75, 0.2431], ["Si", 0.125, 0.375, 0.2026], ["Si", 0.375, 0.125, 0.2026], ["Si", 0.125, 0.875, 0.2026], ["Si", 0.375, 0.625, 0.2026], ["Si", 0.625, 0.375, 0.2026], ["Si", 0.875, 0.125, 0.2026], ["Si", 0.625, 0.875, 0.2026], ["Si", 0.875, 0.625, 0.2026], ["Si", 0.0, 0.25, 0.1621], ["Si", 0.25, 0.0, 0.1621], ["Si", 0.0, 0.75, 0.1621], ["Si", 0.25, 0.5, 0.1621], ["Si", 0.5, 0.25, 0.1621], ["Si", 0.75, 0.0, 0.1621], ["Si", 0.5, 0.75, 0.1621], ["Si", 0.75, 0.5, 0.1621], ["Si", 0.125, 0.125, 0.1216], ["Si", 0.375, 0.375, 0.1216], ["Si", 0.125, 0.625, 0.1216], ["Si", 0.375, 0.875, 0.1216], ["Si", 0.625, 0.125, 0.1216], ["Si", 0.875, 0.375, 0.1216], ["Si", 0.625, 0.625, 0.1216], ["Si", 0.875, 0.875, 0.1216], ["Si", 0.997, 0.9963, 0.078], ["Si", 0.2488, 0.2497, 0.0806], ["Si", 0.0118, 0.4913, 0.0788], ["Si", 0.2477, 0.7457, 0.0777], ["Si", 0.4905, 0.0077, 0.084], ["Si", 0.7553, 0.247, 0.0797], ["Si", 0.5059, 0.4936, 0.0854], ["Si", 0.7561, 0.7482, 0.0813], ["Si", 0.1398, 0.3668, 0.0336], ["Si", 0.3707, 0.1251, 0.0398], ["Si", 0.1166, 0.8683, 0.0341], ["Si", 0.3838, 0.6038, 0.044], ["Si", 0.6254, 0.3769, 0.0431], ["Si", 0.8656, 0.1162, 0.0349], ["Si", 0.6183, 0.8832, 0.0488], ["Si", 0.8799, 0.6125, 0.0406], ["Si", 0.0189, 0.2179, 0.9971], ["Si", 0.2319, 0.0163, 0.9973], ["Si", 0.9831, 0.7343, 0.9938], ["Si", 0.3239, 0.4515, 0.9968], ["Si", 0.5073, 0.2496, 0.0025], ["Si", 0.6882, 0.0231, 0.9996], ["Si", 0.5179, 0.7331, 0.0119], ["Si", 0.722, 0.5233, 0.0022], ["O", 0.2848, 0.3428, 0.9059], ["Si", 0.5542, 0.2051, 0.6686], ["O", 0.4339, 0.1581, 0.7952], ["N", 0.7911, 0.5989, 0.5813], ["O", 0.4103, 0.9517, 0.7519], ["O", 0.5152, 0.3024, 0.4932], ["Si", 0.7195, 0.7709, 0.9596], ["Si", 0.5288, 0.4368, 0.7795], ["O", 0.6896, 0.2358, 0.6872], ["O", 0.2774, 0.0921, 0.8841], ["O", 0.3501, 0.5908, 0.5189], ["O", 0.3051, 0.8138, 0.5403], ["O", 0.5919, 0.3789, 0.8197], ["O", 0.1238, 0.5654, 0.5133], ["O", 0.0835, 0.6712, 0.9647], ["Si", 0.0069, 0.0897, 0.783], ["Si", 0.9052, 0.8013, 0.6774], ["Si", 0.5181, 0.7234, 0.6588], ["Si", 0.1785, 0.2251, 0.6317], ["O", 0.8098, 0.8758, 0.7054], ["O", 0.4086, 0.9754, 0.5875], ["O", 0.9628, 0.2558, 0.9537], ["O", 0.0427, 0.0948, 0.7365], ["O", 0.6673, 0.7901, 0.7805], ["Si", 0.7677, 0.7091, 0.6126], ["Si", 0.7363, 0.1399, 0.7877], ["O", 0.4832, 0.7544, 0.4854], ["Si", 0.0865, 0.3132, 0.8343], ["Si", 0.5766, 0.6532, 0.4661], ["O", 0.0688, 0.4692, 0.6939], ["O", 0.7478, 0.4502, 0.96], ["O", 0.197, 0.3692, 0.6328], ["O", 0.0924, 0.4438, 0.9407], ["O", 0.5555, 0.0578, 0.5106], ["Si", 0.0954, 0.1218, 0.5552], ["O", 0.1264, 0.1942, 0.6753], ["O", 0.4052, 0.6929, 0.6276], ["Si", 0.3141, 0.2344, 0.872], ["O", 0.0789, 0.1832, 0.5984], ["O", 0.9758, 0.5686, 0.7593], ["O", 0.1876, 0.0089, 0.558], ["Si", 0.4281, 0.3907, 0.4662], ["Si", 0.873, 0.3604, 0.4627], ["O", 0.3428, 0.1398, 0.4906], ["O", 0.1241, 0.1151, 0.9864], ["O", 0.9585, 0.2421, 0.4744], ["O", 0.0529, 0.5873, 0.4389], ["O", 0.4725, 0.8523, 0.6836], ["Si", 0.4079, 0.972, 0.7035], ["O", 0.5542, 0.5812, 0.7841], ["O", 0.4017, 0.9049, 0.4205], ["O", 0.2529, 0.2067, 0.7457], ["Si", 0.1714, 0.7381, 0.8663], ["O", 0.7776, 0.1123, 0.4921], ["O", 0.0127, 0.2212, 0.8048], ["Si", 0.4681, 0.1754, 0.5142], ["Si", 0.4363, 0.82, 0.8456], ["N", 0.8977, 0.4753, 0.4945], ["O", 0.6887, 0.3214, 0.8936], ["Si", 0.2758, 0.9615, 0.9061], ["Si", 0.653, 0.6697, 0.8068], ["O", 0.2373, 0.7554, 0.6859], ["Si", 0.4709, 0.4563, 0.6935], ["O", 0.4123, 0.8871, 0.8947], ["O", 0.1827, 0.2167, 0.4413], ["Ga", 0.5171, 0.8812, 0.9391], ["Si", 0.6642, 0.0275, 0.4796], ["N", 0.548, 0.7075, 0.8493], ["N", 0.5724, 0.4007, 0.732], ["O", 0.3181, 0.4686, 0.6945], ["O", 0.4839, 0.5157, 0.9062], ["O", 0.7838, 0.6108, 0.8179], ["O", 0.619, 0.7406, 0.9214], ["N", 0.2123, 0.8487, 0.6198], ["N", 0.6485, 0.7478, 0.6377], ["O", 0.7119, 0.5597, 0.8909], ["Si", 0.9462, 0.5315, 0.7146], ["O", 0.7154, 0.8924, 0.4881], ["Si", 0.1922, 0.474, 0.6669], ["O", 0.2905, 0.548, 0.9611], ["O", 0.9703, 0.077, 0.5342], ["N", 0.4965, 0.5208, 0.4528], ["O", 0.0422, 0.4511, 0.8304], ["N", 0.6758, 0.9241, 0.9591], ["Si", 0.7602, 0.437, 0.9119], ["O", 0.4884, 0.3396, 0.6627], ["O", 0.4345, 0.7987, 0.9774], ["O", 0.8809, 0.7943, 0.6297], ["Si", 0.0039, 0.5935, 0.4863], ["N", 0.9347, 0.7244, 0.5008], ["O", 0.8679, 0.7686, 0.962], ["O", 0.0649, 0.2669, 0.8812], ["N", 0.6203, 0.6685, 0.4156], ["O", 0.4872, 0.9412, 0.8241], ["O", 0.3085, 0.1583, 0.6238], ["O", 0.4399, 0.204, 0.56], ["O", 0.7366, 0.3041, 0.4504], ["O", 0.2938, 0.9843, 0.9535], ["Si", 0.9239, 0.1066, 0.4896], ["O", 0.6009, 0.1416, 0.9848], ["O", 0.2612, 0.7558, 0.4618], ["Si", 0.5797, 0.6238, 0.8907], ["Si", 0.2313, 0.2369, 0.4865], ["Si", 0.3242, 0.2572, 0.7851], ["Ga", 0.1461, 0.8379, 0.8036], ["Si", 0.1719, 0.1231, 0.7144], ["O", 0.3849, 0.3927, 0.7796], ["O", 0.9767, 0.0057, 0.4579], ["Si", 0.1747, 0.8841, 0.6702], ["N", 0.8401, 0.8231, 0.4269], ["O", 0.1851, 0.589, 0.6357], ["N", 0.6146, 0.0799, 0.4319], ["N", 0.2516, 0.9976, 0.6954], ["O", 0.9005, 0.4265, 0.9001], ["Si", 0.4289, 0.3761, 0.9171], ["O", 0.1915, 0.6225, 0.8954], ["Si", 0.8081, 0.7754, 0.4778], ["O", 0.6853, 0.1684, 0.8331], ["N", 0.6365, 0.0432, 0.7653], ["N", 0.6525, 0.665, 0.9919], ["O", 0.3891, 0.3311, 0.4228], ["Si", 0.2645, 0.7112, 0.6395], ["Si", 0.7176, 0.339, 0.7221], ["O", 0.7607, 0.2653, 0.7627], ["Si", 0.43, 0.118, 0.5992], ["N", 0.7088, 0.6571, 0.4891], ["O", 0.1679, 0.8644, 0.8965], ["N", 0.2406, 0.2701, 0.8284], ["N", 0.0528, 0.7261, 0.8332], ["O", 0.8278, 0.4346, 0.7111], ["N", 0.4321, 0.3529, 0.9701], ["Ga", 0.8058, 0.5849, 0.5289], ["O", 0.5182, 0.596, 0.6864], ["O", 0.9167, 0.3964, 0.4175], ["Si", 0.2388, 0.4972, 0.5359], ["O", 0.1048, 0.994, 0.8018], ["Ga", 0.721, 0.9046, 0.7476], ["O", 0.4791, 0.1028, 0.6953], ["Si", 0.2782, 0.9073, 0.5771], ["Si", 0.3452, 0.7308, 0.5025], ["Si", 0.0096, 0.3441, 0.9177], ["O", 0.8614, 0.052, 0.7874], ["Si", 0.6076, 0.2781, 0.8549], ["O", 0.0313, 0.8835, 0.6811], ["Ga", 0.9559, 0.5894, 0.8121], ["Si", 0.1614, 0.5728, 0.9393], ["N", 0.471, 0.2621, 0.8809], ["O", 0.29, 0.3802, 0.4891], ["Si", 0.4935, 0.0242, 0.7838], ["N", 0.2894, 0.7826, 0.834], ["O", 0.5536, 0.1411, 0.6249], ["O", 0.9159, 0.6582, 0.6908], ["O", 0.1469, 0.2268, 0.5248]]}, "structure_after_r2scan": {"lattice_angstrom": [[10.88, 0.0, 0.0], [0.0, 10.88, 0.0], [0.0, 0.0, 33.559]], "sites_fractional": [["Si", 0.942, 0.9477, 0.4152], ["Si", 0.267, 0.2675, 0.4028], ["Si", 0.0034, 0.5092, 0.4006], ["Si", 0.2953, 0.8001, 0.416], ["Si", 0.5082, 0.0024, 0.4009], ["Si", 0.7024, 0.2161, 0.4129], ["Si", 0.5321, 0.5424, 0.4028], ["Si", 0.741, 0.749, 0.3938], ["Si", 0.1352, 0.3852, 0.3626], ["Si", 0.3729, 0.1253, 0.3633], ["Si", 0.1212, 0.8761, 0.3753], ["Si", 0.3733, 0.6411, 0.3682], ["Si", 0.6187, 0.3703, 0.3675], ["Si", 0.865, 0.1191, 0.3727], ["Si", 0.6239, 0.8841, 0.3568], ["Si", 0.8745, 0.6218, 0.3586], ["Si", 0.9986, 0.2474, 0.3282], ["Si", 0.2425, 0.9954, 0.3268], ["Si", 0.0073, 0.7546, 0.3257], ["Si", 0.2579, 0.5104, 0.3241], ["Si", 0.4976, 0.252, 0.3239], ["Si", 0.7568, 0.0091, 0.3231], ["Si", 0.4971, 0.7502, 0.3229], ["Si", 0.7459, 0.4905, 0.3238], ["Si", 0.125, 0.125, 0.2837], ["Si", 0.375, 0.375, 0.2837], ["Si", 0.125, 0.625, 0.2837], ["Si", 0.375, 0.875, 0.2837], ["Si", 0.625, 0.125, 0.2837], ["Si", 0.875, 0.375, 0.2837], ["Si", 0.625, 0.625, 0.2837], ["Si", 0.875, 0.875, 0.2837], ["Si", 0.0, 0.0, 0.2431], ["Si", 0.25, 0.25, 0.2431], ["Si", 0.0, 0.5, 0.2431], ["Si", 0.25, 0.75, 0.2431], ["Si", 0.5, 0.0, 0.2431], ["Si", 0.75, 0.25, 0.2431], ["Si", 0.5, 0.5, 0.2431], ["Si", 0.75, 0.75, 0.2431], ["Si", 0.125, 0.375, 0.2026], ["Si", 0.375, 0.125, 0.2026], ["Si", 0.125, 0.875, 0.2026], ["Si", 0.375, 0.625, 0.2026], ["Si", 0.625, 0.375, 0.2026], ["Si", 0.875, 0.125, 0.2026], ["Si", 0.625, 0.875, 0.2026], ["Si", 0.875, 0.625, 0.2026], ["Si", 0.0, 0.25, 0.1621], ["Si", 0.25, 0.0, 0.1621], ["Si", 0.0, 0.75, 0.1621], ["Si", 0.25, 0.5, 0.1621], ["Si", 0.5, 0.25, 0.1621], ["Si", 0.75, 0.0, 0.1621], ["Si", 0.5, 0.75, 0.1621], ["Si", 0.75, 0.5, 0.1621], ["Si", 0.125, 0.125, 0.1216], ["Si", 0.375, 0.375, 0.1216], ["Si", 0.125, 0.625, 0.1216], ["Si", 0.375, 0.875, 0.1216], ["Si", 0.625, 0.125, 0.1216], ["Si", 0.875, 0.375, 0.1216], ["Si", 0.625, 0.625, 0.1216], ["Si", 0.875, 0.875, 0.1216], ["Si", 0.9967, 0.9977, 0.078], ["Si", 0.248, 0.2505, 0.0806], ["Si", 0.0119, 0.4923, 0.0787], ["Si", 0.2468, 0.746, 0.0778], ["Si", 0.4908, 0.0078, 0.084], ["Si", 0.7548, 0.2484, 0.0798], ["Si", 0.505, 0.4948, 0.0853], ["Si", 0.7557, 0.7487, 0.0814], ["Si", 0.1402, 0.3692, 0.0333], ["Si", 0.3706, 0.1264, 0.04], ["Si", 0.1169, 0.8704, 0.034], ["Si", 0.3833, 0.6063, 0.0438], ["Si", 0.626, 0.3792, 0.043], ["Si", 0.8663, 0.1194, 0.0347], ["Si", 0.6184, 0.8836, 0.0486], ["Si", 0.8802, 0.6143, 0.0407], ["Si", 0.0202, 0.2209, 0.997], ["Si", 0.2312, 0.0203, 0.9975], ["Si", 0.9825, 0.737, 0.9941], ["Si", 0.3229, 0.4558, 0.9965], ["Si", 0.5065, 0.252, 0.003], ["Si", 0.6886, 0.0265, 0.9999], ["Si", 0.5162, 0.7354, 0.0114], ["Si", 0.7227, 0.5268, 0.0022], ["O", 0.2851, 0.3488, 0.9061], ["Si", 0.556, 0.2163, 0.6683], ["O", 0.4343, 0.165, 0.7951], ["N", 0.804, 0.6124, 0.5812], ["O", 0.4143, 0.9586, 0.7512], ["O", 0.5159, 0.2965, 0.4903], ["Si", 0.7198, 0.775, 0.96], ["Si", 0.53, 0.4454, 0.7799], ["O", 0.6913, 0.2469, 0.6868], ["O", 0.2792, 0.0986, 0.8844], ["O", 0.3497, 0.6012, 0.5201], ["O", 0.3073, 0.8251, 0.5402], ["O", 0.5942, 0.3858, 0.8195], ["O", 0.1264, 0.573, 0.5115], ["O", 0.0861, 0.6762, 0.9657], ["Si", 0.0085, 0.0971, 0.7829], ["Si", 0.9084, 0.8094, 0.6787], ["Si", 0.517, 0.7323, 0.6584], ["Si", 0.1797, 0.2355, 0.6318], ["O", 0.8117, 0.8791, 0.7072], ["O", 0.4108, 0.9827, 0.5891], ["O", 0.9633, 0.2611, 0.9537], ["O", 0.045, 0.1029, 0.7365], ["O", 0.6657, 0.7985, 0.7808], ["Si", 0.7723, 0.7207, 0.6126], ["Si", 0.7376, 0.1488, 0.7875], ["O", 0.4852, 0.7587, 0.4852], ["Si", 0.0873, 0.3206, 0.8343], ["Si", 0.578, 0.6559, 0.4667], ["O", 0.0717, 0.4775, 0.6957], ["O", 0.7474, 0.4548, 0.9598], ["O", 0.1981, 0.3794, 0.6339], ["O", 0.0909, 0.451, 0.9403], ["O", 0.5491, 0.0534, 0.5087], ["Si", 0.0957, 0.1305, 0.5556], ["O", 0.1276, 0.2013, 0.6751], ["O", 0.4041, 0.6998, 0.6276], ["Si", 0.3147, 0.2409, 0.8721], ["O", 0.0795, 0.1937, 0.5985], ["O", 0.9744, 0.5834, 0.7594], ["O", 0.1931, 0.0217, 0.5582], ["Si", 0.429, 0.3912, 0.4657], ["Si", 0.8756, 0.3636, 0.4627], ["O", 0.337, 0.1403, 0.4902], ["O", 0.1243, 0.1183, 0.9849], ["O", 0.9563, 0.2439, 0.4755], ["O", 0.0558, 0.5933, 0.4369], ["O", 0.4764, 0.8636, 0.6821], ["Si", 0.4112, 0.982, 0.7031], ["O", 0.5535, 0.5898, 0.7849], ["O", 0.4044, 0.9064, 0.4197], ["O", 0.2546, 0.2169, 0.7453], ["Si", 0.1718, 0.7462, 0.8667], ["O", 0.773, 0.1188, 0.4947], ["O", 0.0133, 0.2287, 0.8046], ["Si", 0.4646, 0.1734, 0.5127], ["Si", 0.4376, 0.8284, 0.846], ["N", 0.9007, 0.4825, 0.4928], ["O", 0.6893, 0.3258, 0.8937], ["Si", 0.2776, 0.9681, 0.9064], ["Si", 0.6532, 0.6783, 0.8074], ["O", 0.241, 0.765, 0.6864], ["Si", 0.4731, 0.4667, 0.6938], ["O", 0.4142, 0.8945, 0.8949], ["O", 0.1811, 0.2252, 0.4409], ["Ga", 0.5181, 0.8863, 0.9395], ["Si", 0.6639, 0.0326, 0.4794], ["N", 0.5495, 0.7157, 0.8499], ["N", 0.5748, 0.4113, 0.7322], ["O", 0.3206, 0.4804, 0.6948], ["O", 0.484, 0.5215, 0.9065], ["O", 0.7844, 0.62, 0.818], ["O", 0.6211, 0.7448, 0.9216], ["N", 0.2123, 0.8571, 0.62], ["N", 0.6445, 0.7502, 0.634], ["O", 0.7116, 0.5636, 0.8901], ["Si", 0.9478, 0.5404, 0.7151], ["O", 0.7187, 0.8982, 0.4861], ["Si", 0.1932, 0.4836, 0.668], ["O", 0.2915, 0.5513, 0.9604], ["O", 0.9707, 0.0807, 0.5355], ["N", 0.4987, 0.5225, 0.4537], ["O", 0.0426, 0.4582, 0.8296], ["N", 0.6762, 0.9274, 0.9597], ["Si", 0.7603, 0.442, 0.9117], ["O", 0.4901, 0.351, 0.6628], ["O", 0.4343, 0.799, 0.9762], ["O", 0.8791, 0.8087, 0.631], ["Si", 0.0073, 0.5992, 0.4842], ["N", 0.9369, 0.7295, 0.4995], ["O", 0.8686, 0.7703, 0.962], ["O", 0.0656, 0.2738, 0.881], ["N", 0.6217, 0.6696, 0.4156], ["O", 0.4883, 0.9491, 0.8241], ["O", 0.3102, 0.1703, 0.623], ["O", 0.4419, 0.2064, 0.5585], ["O", 0.7392, 0.3084, 0.4497], ["O", 0.2972, 0.9901, 0.9539], ["Si", 0.9198, 0.1101, 0.4915], ["O", 0.6003, 0.1441, 0.9852], ["O", 0.2626, 0.7632, 0.4621], ["Si", 0.5805, 0.6294, 0.891], ["Si", 0.2299, 0.243, 0.4864], ["Si", 0.3254, 0.2649, 0.7852], ["Ga", 0.1489, 0.8448, 0.8038], ["Si", 0.174, 0.1321, 0.7144], ["O", 0.3868, 0.4, 0.7793], ["O", 0.9691, 0.0081, 0.4593], ["Si", 0.1774, 0.8932, 0.6706], ["N", 0.841, 0.8257, 0.4255], ["O", 0.1824, 0.5989, 0.637], ["N", 0.6165, 0.0839, 0.4312], ["N", 0.2544, 0.0069, 0.6954], ["O", 0.9002, 0.4312, 0.8996], ["Si", 0.4291, 0.3818, 0.9175], ["O", 0.191, 0.6305, 0.8957], ["Si", 0.8098, 0.7807, 0.4766], ["O", 0.6881, 0.1761, 0.8331], ["N", 0.6375, 0.0523, 0.7655], ["N", 0.6521, 0.6677, 0.992], ["O", 0.3892, 0.3383, 0.4213], ["Si", 0.2638, 0.7197, 0.6399], ["Si", 0.7193, 0.3485, 0.7222], ["O", 0.7623, 0.2738, 0.7625], ["Si", 0.4316, 0.1269, 0.5991], ["N", 0.7118, 0.6623, 0.4888], ["O", 0.1692, 0.8716, 0.8971], ["N", 0.2414, 0.2769, 0.8283], ["N", 0.0547, 0.7333, 0.8332], ["O", 0.8303, 0.4434, 0.7112], ["N", 0.4321, 0.3567, 0.9704], ["Ga", 0.8163, 0.5957, 0.5284], ["O", 0.5202, 0.607, 0.6865], ["O", 0.924, 0.3955, 0.4177], ["Si", 0.2363, 0.5144, 0.5387], ["O", 0.1045, 0.0001, 0.8016], ["Ga", 0.7253, 0.9146, 0.7496], ["O", 0.4807, 0.1136, 0.6948], ["Si", 0.2797, 0.917, 0.5776], ["Si", 0.3472, 0.7401, 0.5029], ["Si", 0.0094, 0.3499, 0.9177], ["O", 0.8625, 0.0596, 0.7866], ["Si", 0.6086, 0.2848, 0.8548], ["O", 0.0345, 0.8904, 0.6822], ["Ga", 0.9571, 0.5987, 0.8127], ["Si", 0.1618, 0.5788, 0.9393], ["N", 0.4714, 0.27, 0.8803], ["O", 0.2938, 0.3818, 0.4887], ["Si", 0.4948, 0.0316, 0.7838], ["N", 0.2905, 0.7922, 0.8346], ["O", 0.5554, 0.1535, 0.6243], ["O", 0.9186, 0.6642, 0.6892], ["O", 0.144, 0.2345, 0.5244]]}, "definitions": "The barrier for holes is the channel's valence edge less the insulator's, and that for electrons is the insulator's conduction edge less the channel's. By our own rule, the glass's valence edge passes over one filled level for every 20 anions, which in oxides usually puts it 0.2 to 0.7 eV under the highest, and with nitrogen can put it further. Its conduction edge passes over up to as many empty levels that are spread over fewer than ten atoms.", "run_times": ["r²SCAN and HSE06 on the channel's crystal in our DFT code (8 atoms): 26 s on 16 vCPUs (Intel Xeon).", "melt, quench and vibrations of the glass with PET-MAD, 6 runs (119 atoms): 2,761 to 3,071 s each on 4 vCPUs (AMD EPYC).", "r²SCAN relaxation of the glass in our DFT code, 5 runs (119 atoms): 201 to 391 s each on 16 vCPUs (Intel Xeon).", "levels of the glass in our DFT code, once with HSE06 and twice with dielectric-dependent PBE0, 5 runs (119 atoms): 186 to 902 s each on 16 vCPUs (AMD EPYC, Intel Xeon).", "r²SCAN relaxation of the glass in our DFT code, with no result: 1,004 s on 16 vCPUs (Intel Xeon).", "melt and quench of the insulator on the channel with PET-MAD, 10 runs (241 atoms): 746 to 1,467 s each on 16 vCPUs (AMD EPYC, Intel Xeon).", "r²SCAN relaxation of the stack in our DFT code, 10 runs (241 atoms): 98 to 322 s each on 16 vCPUs (AMD EPYC, Intel Xeon)."]}